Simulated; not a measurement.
{"formula": "AuSbSe", "space_group": "Cm", "property": "plasma frequency and Fermi velocity", "method": {"name": "r²SCAN+rVV10", "program": "The DFT code and BoltzTraP2 26.3.1", "known_error": "In our tests on 28 metals, its plasma frequencies missed the measured ones by 13% in the median and were mostly too high, most of all in the magnets Fe and FeSn, at 1.7 and 2.6 times the measured."}, "notes": ["BoltzTraP2 interpolated the bands from 808 irreducible k-points. The sums over the Fermi surface are at 300 K, without spin–orbit coupling. The plasma frequency is Drude's, unscreened. All electrons are taken to have one mean free path λ, which isn't calculated. Correlations that make electrons heavier are left out."], "caution": "The crystal's structure or ground state is in some doubt; see the notes after the results.", "structure": {"cell": {"a": 7.718, "b": 3.954, "c": 4.793, "beta": 91.77}, "sites": [["Au", "2a", 0, 0, 0], ["Sb", "2a", 0.3626, 0, 0.3007], ["Se", "2a", 0.6118, 0, 0.6946]], "relaxed_in": "r²SCAN+rVV10", "starting_structure": "a calculated one from the Alexandria database"}, "values": {"plasma_frequency_eV": 3.36, "rms_fermi_velocity_1e5_m_per_s": 6.92, "resistivity_times_mean_free_path_1e-16_ohm_m2": 32.5, "lowest_plasma_frequency_eV": 2.62, "highest_plasma_frequency_eV": 3.77, "resistivity_times_mean_free_path_along_best_axis_1e-16_ohm_m2": 26.7, "resistivity_times_mean_free_path_along_worst_axis_1e-16_ohm_m2": 54.3}, "ground_state": {"method": "r²SCAN+rVV10", "program": "dft", "energy_above_hull_meV_per_atom": 38, "magnetic_order": "none"}, "notes_on_the_results": {"notes": ["The plasma frequency is 3.77 eV along b, 3.58 at 17° from c and 2.62 at 17° from the normal to the bc plane, with a root mean square of 3.36. On their own k-mesh, these sums have 0.22 states per eV and atom at the Fermi level.", "The resistivity times λ is 26.7 × 10⁻¹⁶ Ω m² along b, 27.5 at 25° from c and 54.3 at 6° from [101], with a harmonic mean of 32.5.", "The remaining notes are on the crystal's structure and ground state.", "Another structure of this formula, one built by analogy with a form of AuSbTe, in space group C2/c, lies 37 meV per atom below the crystal."]}, "run_times": {"this_property": ["r²SCAN+rVV10 single point with band energies, 2 runs (3 atoms, 600 k-points): 22 s (bands at 267 k-points) and 24 s (bands at 320 k-points) on 4 vCPUs (AMD EPYC).", "r²SCAN+rVV10 single point with band energies (3 atoms, 600 k-points, bands at 808 k-points): 13 s on 16 vCPUs (AMD EPYC).", "BoltzTraP2, band interpolation and Boltzmann transport, 2 runs (3 atoms, 2 bands): 5 s (267 irreducible k-points) and 9 s (808 irreducible k-points) on 4 vCPUs (AMD EPYC).", "Together these used 7.5 vCPU-minutes."]}}